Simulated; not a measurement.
{"formula": "Na2PtH6", "space_group": "Fm-3m", "property": "point defect", "of": {"defect": "Mg on Na's site"}, "method": {"name": "r²SCAN supercell at one k-point, searched from several starting structures in PBEsol, corrected for its size, and set against HSE06's band edges", "program": "VASP 6.6.1, with our DFT code for the band edges and the permittivity, and pydefect 0.10.1 for the correction"}, "notes": ["Only the nearest neighbours are listed, so longer bonds may be left out. In such a compound of Pt, HSE06's gap may be too wide as well as too narrow, and the levels' depths err with it. The edges' error also passes into the formation energies of charged states, and of those with a shallow or localised carrier.", "The remaining notes are on the crystal's structure and ground state.", "The gap in r²SCAN is typically 20 to 30% too narrow, by our tests.", "With spin–orbit coupling a gap in r²SCAN is usually too narrow, so it needn't be nearer the real one than the gap without."], "caution": "Some of these results are doubtful; see the notes after them.", "values": {"host_band_gap_eV": 4.61, "stable_charges": [1, 0], "transition_levels": [{"charges": "+1/0", "above_valence_band_eV": 4.47, "below_conduction_band_eV": 0.13, "kind": "shallow donor"}], "formation_energy_with_fermi_level_at_valence_band_top_eV": {"+1": -2.07, "0": 2.41, "-1": 7.05}, "formation_energy_with_fermi_level_in_mid_gap_eV": 0.24, "growth_for_these_energies": {"chemical_potentials_from_elements_at_0_K_eV": {"Mg": -0.63, "Na": -0.18}, "in_equilibrium_with": ["solid Na₂PtH₄ from the Materials Project", "solid NaH from the Materials Project", "solid MgPt (structure by analogy)"]}}, "structure": {"cell": {"a": 7.266}, "sites": [["Na", "8c", 0.25, 0.25, 0.25], ["Pt", "4a", 0, 0, 0], ["H", "24e", 0.2251, 0, 0]], "relaxed_in": "r²SCAN", "starting_structure": "a calculated one from the Materials Project"}, "ground_state": {"method": "r²SCAN", "program": "our DFT code", "energy_above_hull_meV_per_atom": 0, "magnetic_order": "none"}, "notes_on_the_results": {"notes": ["Charges from +1 to −1 were calculated, in a supercell of 72 atoms whose images lie 10.3 Å apart. There, at one mean-value k-point, away from Γ, VASP relaxed 13 defect structures with PBEsol, and then, with r²SCAN, the best at each charge that the defect held. A relaxation stops, often at its first step in the second functional, once it is predicted to gain under 4 meV more in the first or 8 meV in the second, and that gain is counted. One that runs out of steps may have up to 50 meV left. The size correction (after Kumagai and Oba) uses a static permittivity of 6.6.", "Aligned by the mean electrostatic potential, HSE06's valence-band top lies 0.38 eV below r²SCAN's, and its conduction-band bottom 0.27 eV above r²SCAN's, whose gap is 3.95 eV with the supercell's settings. These values leave out spin–orbit coupling, which narrows the ground state's gap by 0.15 eV. Unless it is said below, a deep level stays put while those edges move, so its depth changes by that edge's shift.", "The level (+1/0) is shallow: no deeper state of its electron was found by a search that began in PBEsol, and a hydrogen-like model with a calculated band mass of 0.42 free-electron masses binds it by roughly 0.13 eV. No negative state was found to be stable in the gap (though −1 misses by only 0.03 eV).", "At a charge of +1, it has 12 H at 2.41 to 2.47 Å, where Na had 12 H at 2.58 Å.", "At a charge of −1 it or the atoms near it can rearrange, but the best such structure that was found misses being stable by 0.03 eV where it comes nearest: it has 7 H at 1.86 to 2.68 Å, where Na had 12 H at 2.58 Å (of which 5 H are now 2.80 to 4.00 Å away), and lies 1.3 Å off the site, and one H atom has moved 1.9 Å off its site.", "By these energies the crystal can't form from H₂ at 1000 K and 1 bar (−0.71 eV for H), so the growth that needs the least of that gas is taken, whether or not it is the best.", "This method can miss carriers that trap themselves on low-spin Co in its oxides, so it may miss one on Pt here, and a shallow level may in truth be deep. At a charge of −1 the extra electrons spread widely from each of the search's usual starting structures that settled in PBEsol, whose conduction band lies too low. So four distorted starting structures were relaxed again at a k-point where that band lies 0.58 eV higher. The lowest structure that kept those electrons localised was relaxed in r²SCAN at the usual k-point, and kept them there too.", "With the Fermi level less than 2.07 eV above the valence-band top its energy is below zero, so it would form until it had pushed the Fermi level back."], "on_the_method": {"known_error": "Twenty donors' levels were 0.15 eV from measured ones on average, but the seven deeper than 0.1 eV were 0.4 off and the worst 1.4; formation energies were 0.5 eV off for Schottky and Frenkel pairs, nearly all in halides, and a like calculation of neutral oxygen vacancies was 0.8 eV off."}}, "run_times": {"this_property": ["Our DFT code, r²SCAN single point (9 atoms, 5×5×5 k-mesh): 3 s on 4 vCPUs (Intel Xeon 6975P-C).", "Our DFT code, HSE06 single point with band energies (9 atoms, 4×4×4 k-mesh, bands at 1 k-point): 6 s on 16 vCPUs (Intel Xeon).", "Our DFT code, r²SCAN single point with band energies (9 atoms, 6×6×6 k-mesh, bands at 4 k-points): 5 s on 4 vCPUs (Intel Xeon).", "Our DFT code, r²SCAN DFPT Γ-point phonons, permittivity and Born charges with their ground state (9 atoms, 5×5×5 k-mesh, further k-points of its own for the field's response): 14 s on 4 vCPUs (Intel Xeon).", "pydefect, finite-size charge corrections, 13 runs: 2 to 3 s each on 4 vCPUs (AMD EPYC), summing to 38 s.", "Its runs, timed or not, include those on the perfect crystal, and any on an element, but not those behind its hull of competing phases."]}}